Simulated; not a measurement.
{"formula": "Ba2YCu4O8", "space_group": "Cmmm", "property": "the elastic constants, and the bulk, shear and Young's moduli, in a hybrid", "method": {"name": "small strains in a hybrid, starting from the crystal as relaxed in B3LYP", "program": "dft", "run_in": "B3LYP", "as_run": ["There are no reliable elastic constants in B3LYP. By its stresses some strain costs next to nothing, or lowers the energy. That shows little in a magnet with next to no gap, since in our tests of HSE06 this calculation made 3 of 14 such crystals seem unstable, bcc Fe and fcc Ni among them."], "in_general": "The crystal is strained slightly along each independent direction, in the hybrid that relaxed it and its own magnetic order. Each cell's atoms are relaxed on a coarse k-mesh, and r²SCAN's change of stress on a fine one corrects for that, except in a magnetic or correlated insulator, or where a strain nearly closes r²SCAN's gap. The moduli are Hill's means at 0 K. The DFT code relaxes the crystal and each strained cell's atoms, and gives the stresses. Our own scripts combine them and fit the constants.", "caveats": ["Those differ slightly, which adds to the error of any difference between the runs, and can by itself fail a check."]}, "caution": "Some of these results are doubtful; see the notes after them.", "values": {"bulk_modulus_in_GPa": null, "shear_modulus_in_GPa": null, "Young's_modulus_in_GPa": null}, "structure": {"cell": {"a": 3.877, "b": 28.004, "c": 3.902}, "sites": [["Ba", "4i", 0, 0.1332, 0], ["Y", "2a", 0, 0, 0], ["Cu", "4j", 0, 0.2866, 0.5], ["Cu", "4j", 0, 0.4412, 0.5], ["O", "4i", 0, 0.4484, 0], ["O", "4j", 0, 0.0512, 0.5], ["O", "4j", 0, 0.2196, 0.5], ["O", "4j", 0, 0.3517, 0.5]], "relaxed_in": "B3LYP", "starting_structure": "a measured one from the Crystallography Open Database"}, "notes_on_the_results": {"notes": ["There are no reliable elastic constants in B3LYP. By its stresses some strain costs next to nothing, or lowers the energy. That shows little in a magnet with next to no gap, since in our tests of HSE06 this calculation made 3 of 14 such crystals seem unstable, bcc Fe and fcc Ni among them.", "A linear fit to the stresses all the same gives, in GPa, C₁₁ = 256, C₁₂ = 65.0, C₁₃ = 101, C₂₂ = 124, C₂₃ = 45.7, C₃₃ = 186, C₄₄ = −0.6, C₅₅ = 78.7, C₆₆ = 51.2 (atoms relaxed under strains of about 2%, x along a and y in the plane of a and b, averaged over magnetic domains). By those the crystal would be mechanically unstable. These numbers may be far off, and don't count as results."]}, "run_times": {"this_calculation": ["r²SCAN relaxation in a fixed cell for the elastic constants, 17 runs (30 atoms, 256 k-points, spin-polarised): from 7.6 min (6 steps) to 36 min (7 steps) on 16 vCPUs, summing to 4.8 h.", "B3LYP relaxation in a fixed cell for the elastic constants, 9 runs (30 atoms, 9 k-points, spin-polarised): from 2.2 min to 4.7 min (both of those: 8 steps) on 16 vCPUs, summing to 30 min.", "r²SCAN single point for the elastic constants, 26 runs (30 atoms, spin-polarised): from 17 s (9 k-points) to 34 s (16 k-points) on 4 vCPUs (AMD EPYC), summing to 11 min.", "r²SCAN single point for the elastic constants, 8 runs (30 atoms, 16 k-points, spin-polarised): 16 to 22 s each on 16 vCPUs, summing to 2.5 min.", "r²SCAN single point for the elastic constants, 12 runs (30 atoms, 256 k-points, spin-polarised): 2.9 to 16 min each on 16 vCPUs, summing to 70 min.", "r²SCAN single point for the elastic constants, with its SCF unconverged (30 atoms, 256 k-points, spin-polarised): 24 min on 16 vCPUs (Intel Xeon).", "B3LYP single point for the elastic constants, 8 runs (30 atoms, 16 k-points, spin-polarised): 2.0 to 4.7 min each on 16 vCPUs, summing to 24 min.", "Together these used 117 vCPU-hours."]}}